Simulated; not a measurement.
{"property": "hyperfine couplings of a paramagnetic defect, as ESR and ENDOR would see them", "host": "zinc-blende GaP", "formula": "GaP", "defect": "Rh on a site of Ga", "symbol": "Rh_Ga", "charge": 1, "spin_S": "1/2", "method": "Every coupling is calculated by DFT, and not measured, in the plane-wave PAW program VASP 6.6.1 (a patched build), with the tensors as in Szász, Hornos, Marsman and Gali (Phys. Rev. B 88, 075202). Each is under its method's name: the screened hybrid HSE06; DD-PBE0, an unscreened hybrid with a share of 1/ε∞ = 0.107 of exact exchange (with ε∞ from r²SCAN in our DFT code); the meta-GGA r²SCAN; or the GGA PBEsol. With less exact exchange a trapped carrier tends to spread further. The cell has 216 sites, on r²SCAN's lattice from our DFT code, with one mean-value k-point, a cutoff of 400 eV and the PAW files Ga_GW, P_GW and Rh_sv_GW. The starting structure and the spin came from an earlier search over sites, shapes and spins, in r²SCAN and HSE06 in our DFT code. HSE06 relaxed it at that spin, aiming at forces under 0.05 eV/Å. Each method was then made self-consistent at that one structure and spin, from HSE06's orbitals. To show the one k-point's error, which is probably smaller in the hybrids, PBEsol was also run on a 2×2×2 Monkhorst–Pack mesh. The contact term includes VASP's perturbative term for the core's polarisation at Rh, which VASP finds with a GGA's potential in every method. It leaves out the frozen core's polarisation at Ga and P. No quadrupole coupling is given for Ga, as the field gradient there depends too much on the PAW file or on spin–orbit coupling. The calculation is scalar-relativistic, with no spin–orbit coupling, and so has no g shift and no orbital term. It has no vibrations either. Nuclear spins, moments and abundances are from EasySpin's table, after Stone (IAEA INDC(NDS)-0658 and 0650).", "lab_check": "For transition-metal guests' own nuclei, the method missed its check against 28 measured couplings: HSE06's median error in a coupling's size was 39%, with 8 within 30%. DD-PBE0's was 39%, r²SCAN's 51% and PBEsol's 48%. Even the 16 d³ and d⁵ ions of V to Fe, which have little orbital moment, were all too small in size in HSE06, by 30 to 57%. The 5 d⁷ and d⁸ ions of Co, Ni and Cu, whose orbital term is left out, were all too large, by 15 to 216%. For nuclei other than transition-metal guests' own, the method passed its check against 73 measured couplings of 45 centres: HSE06's median error in a coupling's size was 7%, with 65 within 30%. DD-PBE0's was 7%, r²SCAN's 10% and PBEsol's 19%. HSE06's median error in 16 measured quadrupole couplings' sizes was 8%, and 58 of 71 centres had the point group of their source's model. Signs weren't checked, and many of the measured values were read from abstracts or from others' tables. Another 8 measured centres have no finished calculation.", "known_error": "In tests in HSE06 on a few centres, the largest coupling of the atom with the most spin changed by up to 7% in a cell twice as large (5 centres, in SiC, AlN, Si₃N₄ and HfO₂), by up to 3% with a higher cutoff and finer grids (9 centres), and by under 1% when relaxed further (10). In the first two of those tests, weaker couplings changed by up to 11% and 6%. All of those were at the Γ point. For five more centres in smaller cells of InGaZnO₄, In₂O₃ and ZnO, three of them at a mean-value point, the higher cutoff and finer grids changed none by over 4%. In narrower gaps the spin reaches further, and the errors are larger: for Se⁺ in Si, in PBEsol, 512 sites on a mesh changed the nearest Si's coupling by about 20%, and a weaker one by over a factor of two. Each PAW file was tested on a few small radicals or free ions, against all-electron X2C in PySCF in the same functional, with the coupling's operator by our own code. Each isotope below has VASP's error in a for the worst test with s-like spin, and for the worst with pure p or d spin, whose a comes from polarisation alone, where there was such a test. Those errors are percentages of the all-electron HSE06 value, and a positive one lies on the side away from zero. With p or d spin, much of r²SCAN's and PBEsol's difference from HSE06 in a is this error in the core's treatment, so b and the atoms' spins compare the functionals more fairly. The field gradients weren't tested in that way. Quadrupole couplings of B, Zn, Ga, Ge and In may be somewhat off. Searching 47 defects again, with three times the random moves, found a state that was over 0.1 eV lower at 5 of their 154 stable charges (3%), all in oxides.", "definitions": "Couplings are for H = S·A·I, with the state's whole spin S, and include the sign of the isotope's magnetic moment. The isotropic part a is the contact term. The axial part b is half of the dipolar principal value of largest size, so an axial tensor has a + 2b along its axis and a − b across it. At g = 2, 28.0 MHz splits a line by 1 mT. Vzz is the electric field gradient's principal value of largest size, and η is |Vxx − Vyy|/|Vzz|. In the methods other than HSE06, b and Vzz are from the principal values whose axes lie nearest to HSE06's. An atom's spin is the net spin, in electrons, of all the space that is nearer to it than to any other atom, so a vacancy's is shared among its neighbours. The parts by angular momentum are those within its PAW sphere, which misses much of a diffuse orbital and can take in some of a neighbour's. Places are in Å from the defect's middle. They and the axes are in the Cartesian frame of the primitive cell below. A small v is a vacancy.", "notes": ["Spin lies in the d shell of Rh. Except in high-spin d⁵ and octahedral d³, the missing orbital term can change its couplings by up to a factor of three, or even their sign."], "structure_in_HSE06": {"in_words": "One Rh lies on a 4-fold site of Ga, with 4 P at 2.27 to 2.31 Å.", "atoms_as_element_x_y_z_spin": ["Rh 0.00 0.00 0.00 0.40", "P 1.35 -1.35 -1.22 0.04", "P -1.21 -1.36 1.36 0.04", "P 1.36 1.21 1.36 0.04", "P -1.33 1.33 -1.34 0.23"]}, "spin_on_all_atoms_by_element": {"HSE06": {"Ga": 0.14, "P": 0.45, "Rh": 0.41}, "DD-PBE0": {"Ga": 0.16, "P": 0.47, "Rh": 0.37}, "r²SCAN": {"Ga": 0.15, "P": 0.47, "Rh": 0.38}, "PBEsol": {"Ga": 0.18, "P": 0.48, "Rh": 0.33}, "PBEsol on the mesh": {"Ga": 0.17, "P": 0.51, "Rh": 0.33}}, "isotopes": {"¹⁰³Rh": {"I": "1/2", "γ/2π_MHz/T": -1.348, "natural_abundance_percent": 100.0, "tests_on_radicals": {"with pure d spin": {"all_electron_a_in_HSE06_MHz": 95.3, "VASP's_error_percent": {"HSE06": 2, "r²SCAN": 7, "PBEsol": 1}}}}, "³¹P": {"I": "1/2", "γ/2π_MHz/T": 17.251, "natural_abundance_percent": 100.0, "tests_on_radicals": {"with s-like spin": {"all_electron_a_in_HSE06_MHz": 1159, "VASP's_error_percent": {"HSE06": 2, "r²SCAN": -4, "PBEsol": 3}}, "with pure p spin": {"all_electron_a_in_HSE06_MHz": 131, "VASP's_error_percent": {"HSE06": 14, "r²SCAN": -21, "PBEsol": 31}}, "VASP's_error_in_b_in_HSE06_percent": -1}}, "⁶⁹Ga": {"I": "3/2", "γ/2π_MHz/T": 10.248, "Q_barn": 0.171, "natural_abundance_percent": 60.108, "tests_on_radicals": {"with s-like spin": {"all_electron_a_in_HSE06_MHz": 1783, "VASP's_error_percent": {"HSE06": 1, "r²SCAN": -4, "PBEsol": 1}}, "with pure p spin": {"all_electron_a_in_HSE06_MHz": -310, "VASP's_error_percent": {"HSE06": 6, "r²SCAN": 39, "PBEsol": 2}}, "VASP's_error_in_b_in_HSE06_percent": 3}}}, "about_the_shells": "No symmetry was imposed on the runs. The approximate point group has those of the crystal's operations that keep the nearby atoms within 0.07 Å (0.2 Å in a flexible network, if its bonds match), and the main spins and their couplings within 15%, in HSE06 or on a mesh if one was run. Spins and tensors are averaged over it, since the supercell and its k-point often have less symmetry than the defect. Where they split like nuclei by more than that, the group found is too low. A shell is the nuclei of one element that lie about as far from the defect's middle and whose principal values match within about 5% of the largest, by symmetry or by chance. Its values are their mean, and its place, neighbours and axis are those of one of them. Only the defect's own atoms, those with the most spin and the most strongly coupled are given, and none that lies nearly as close to the defect's image in the next cell. The values are for one frozen structure, whose spin can be gathered on fewer atoms than ESR finds. A real centre that hops or tunnels between like distortions shows their average, and one on another of the host's sites may differ.", "approximate_point_group": "C3v", "shells": [{"nucleus": "¹⁰³Rh", "count": 1, "role": "the defect's own and the one with the most spin in HSE06", "place_Å": "0.00 0.00 0.00", "neighbours": "4 P at 2.27 to 2.31 Å", "spin_on_each_atom": {"HSE06": 0.405, "DD-PBE0": 0.371, "r²SCAN": 0.381, "PBEsol": 0.334, "PBEsol on the mesh": 0.326}, "spin_in_its_sphere_in_HSE06": {"p": 0.034, "d": 0.302}, "isotropic_a_MHz": {"HSE06": 20.7, "DD-PBE0": 15.0, "r²SCAN": 19.9, "PBEsol": 6.73, "PBEsol on the mesh": 7.18}, "core's_part_of_a_in_HSE06_MHz": 6.75, "axial_b_MHz": {"HSE06": -19.4, "DD-PBE0": -18.0, "r²SCAN": -17.3, "PBEsol": -16.3, "PBEsol on the mesh": -13.7}, "principal_values_in_HSE06_MHz": [40.2, 40.2, -18.1], "axis_of_b_in_HSE06": "0.58 -0.58 0.58"}, {"nucleus": "³¹P", "count": 1, "place_Å": "-1.33 1.33 -1.34", "from_the_nearest_atom_with_the_most_spin_Å": 2.31, "neighbours": "1 Rh at 2.31 Å and 3 Ga at 2.38 Å", "spin_on_each_atom": {"HSE06": 0.229, "DD-PBE0": 0.216, "r²SCAN": 0.222, "PBEsol": 0.196, "PBEsol on the mesh": 0.177}, "spin_in_its_sphere_in_HSE06": {"s": 0.013, "p": 0.117}, "isotropic_a_MHz": {"HSE06": 230, "DD-PBE0": 196, "r²SCAN": 233, "PBEsol": 181, "PBEsol on the mesh": 147}, "axial_b_MHz": {"HSE06": 77.0, "DD-PBE0": 72.5, "r²SCAN": 72.5, "PBEsol": 64.7, "PBEsol on the mesh": 58.7}, "principal_values_in_HSE06_MHz": [384, 153, 153], "axis_of_b_in_HSE06": "0.58 -0.58 0.58"}, {"nucleus": "⁶⁹Ga", "count": 3, "place_Å": "2.77 -2.77 0.07", "from_the_nearest_atom_with_the_most_spin_Å": 3.92, "neighbours": "4 P at 2.35 to 2.38 Å", "spin_on_each_atom": {"HSE06": 0.026, "DD-PBE0": 0.027, "r²SCAN": 0.027, "PBEsol": 0.028, "PBEsol on the mesh": 0.024}, "spin_in_its_sphere_in_HSE06": {"s": 0.006, "p": 0.019, "d": 0.004}, "isotropic_a_MHz": {"PBEsol": 108, "PBEsol on the mesh": 79.6}, "axial_b_MHz": {"HSE06": 8.62, "DD-PBE0": 8.38, "r²SCAN": 8.86, "PBEsol": 7.97, "PBEsol on the mesh": 7.31}, "principal_values_in_HSE06_MHz": [104, 78.3, 77.3], "axis_of_b_in_HSE06": "0.53 -0.53 0.66"}, {"nucleus": "³¹P", "count": 3, "place_Å": "-4.06 1.34 -4.07", "from_the_nearest_atom_with_the_most_spin_Å": 5.9, "neighbours": "4 Ga at 2.35 to 2.36 Å", "spin_on_each_atom": {"HSE06": 0.02, "DD-PBE0": 0.021, "r²SCAN": 0.021, "PBEsol": 0.022, "PBEsol on the mesh": 0.021}, "spin_in_its_sphere_in_HSE06": {"s": 0.002, "p": 0.011}, "isotropic_a_MHz": {"r²SCAN": 46.7, "PBEsol": 46.5, "PBEsol on the mesh": 35.2}, "axial_b_MHz": {"HSE06": 7.31, "DD-PBE0": 7.51, "r²SCAN": 7.53, "PBEsol": 7.62, "PBEsol on the mesh": 7.86}, "principal_values_in_HSE06_MHz": [54.6, 33.1, 32.3], "axis_of_b_in_HSE06": "0.62 -0.49 0.62"}, {"nucleus": "³¹P", "count": 3, "place_Å": "4.12 1.32 4.12", "from_the_nearest_atom_with_the_most_spin_Å": 5.98, "neighbours": "4 Ga at 2.36 to 2.37 Å", "spin_on_each_atom": {"HSE06": 0.015, "DD-PBE0": 0.015, "r²SCAN": 0.016, "PBEsol": 0.016, "PBEsol on the mesh": 0.016}, "spin_in_its_sphere_in_HSE06": {"s": 0.002, "p": 0.008}, "isotropic_a_MHz": {"r²SCAN": 36.9, "PBEsol": 38.2, "PBEsol on the mesh": 30.1}, "axial_b_MHz": {"HSE06": 5.17, "DD-PBE0": 5.33, "r²SCAN": 5.49, "PBEsol": 5.3, "PBEsol on the mesh": 5.58}, "principal_values_in_HSE06_MHz": [39.9, 24.7, 24.0], "axis_of_b_in_HSE06": "0.65 0.40 0.65"}, {"nucleus": "³¹P", "count": 3, "place_Å": "-1.21 -1.36 1.36", "from_the_nearest_atom_with_the_most_spin_Å": 2.27, "neighbours": "1 Rh at 2.27 Å and 3 Ga at 2.38 to 2.42 Å", "spin_on_each_atom": {"HSE06": 0.036, "DD-PBE0": 0.04, "r²SCAN": 0.038, "PBEsol": 0.044, "PBEsol on the mesh": 0.049}, "spin_in_its_sphere_in_HSE06": {"p": 0.009, "d": 0.006}, "isotropic_a_MHz": {"PBEsol on the mesh": 24.0}, "axial_b_MHz": {"HSE06": 13.0, "DD-PBE0": 12.8, "r²SCAN": 12.3, "PBEsol": 12.1, "PBEsol on the mesh": 11.7}, "principal_values_in_HSE06_MHz": [32.0, -11.4, -2.77], "axis_of_b_in_HSE06": "0.17 -0.70 0.70"}, {"nucleus": "⁶⁹Ga", "count": 6, "caution": "Some of these results are doubtful; see the notes after them.", "place_Å": "5.49 -5.49 0.04", "from_the_nearest_atom_with_the_most_spin_Å": 7.76, "neighbours": "4 P at 2.36 to 2.37 Å", "spin_on_each_atom": {"HSE06": 0.004, "DD-PBE0": 0.004, "r²SCAN": 0.004, "PBEsol": 0.005, "PBEsol on the mesh": 0.004}, "spin_in_its_sphere_in_HSE06": {"s": 0.001, "p": 0.002}, "isotropic_a_MHz": {"HSE06": 14.1, "DD-PBE0": 16.2, "r²SCAN": 16.4, "PBEsol": 19.8, "PBEsol on the mesh": 11.5}, "axial_b_MHz": {"HSE06": 0.96, "DD-PBE0": 1.0, "r²SCAN": 1.07, "PBEsol": 1.05, "PBEsol on the mesh": 0.93}, "principal_values_in_HSE06_MHz": [16.0, 13.2, 13.0], "axis_of_b_in_HSE06": "0.41 -0.41 0.81", "notes_on_the_results": {"caution": ["Between the one k-point and the mesh, PBEsol differs by over a third in this shell's largest hyperfine coupling, so every method is rough there."]}}, {"nucleus": "⁶⁹Ga", "count": 3, "place_Å": "-2.71 -0.04 -2.72", "from_the_nearest_atom_with_the_most_spin_Å": 3.84, "neighbours": "4 P at 2.35 to 2.38 Å", "spin_on_each_atom": {"HSE06": 0.006, "DD-PBE0": 0.007, "r²SCAN": 0.005, "PBEsol": 0.009, "PBEsol on the mesh": 0.009}, "spin_in_its_sphere_in_HSE06": {"s": -0.001, "p": -0.004, "d": 0.006}, "isotropic_a_MHz": {"PBEsol": -3.82, "PBEsol on the mesh": 0.48}, "axial_b_MHz": {"HSE06": -0.55, "DD-PBE0": -0.33, "r²SCAN": -0.68, "PBEsol": -0.08, "PBEsol on the mesh": -0.12}, "principal_values_in_HSE06_MHz": [-15.9, -14.3, -14.1], "axis_of_b_in_HSE06": "0.69 -0.22 0.69"}], "agreement_between_methods": {"about": "Each is against HSE06. The overlap is 1 − Σ|s − s′|/Σ(|s| + |s′|) over all atoms, and is 1 where their spins are the same. The counts and the mean are over the shells above that have a principal value of 5 MHz or more in HSE06, and the mean is of the changes' sizes, in the principal value whose axis lies nearest to that of HSE06's largest.", "DD-PBE0": {"overlap_of_the_atoms'_spins": 0.96, "shells_with_the_same_sign_of_a": "8 of 8", "same_strongest_shell": true, "mean_change_in_the_largest_principal_value_percent": 12}, "r²SCAN": {"overlap_of_the_atoms'_spins": 0.96, "shells_with_the_same_sign_of_a": "8 of 8", "same_strongest_shell": true, "mean_change_in_the_largest_principal_value_percent": 11}, "PBEsol": {"overlap_of_the_atoms'_spins": 0.9, "shells_with_the_same_sign_of_a": "8 of 8", "same_strongest_shell": true, "mean_change_in_the_largest_principal_value_percent": 30}}, "host_crystal": {"space_group": "F-43m", "primitive_cell_Å": ["2.7260 -2.7260 0.0000", "-2.7260 0.0000 -2.7260", "2.7260 2.7260 0.0000"], "supercell_matrix": [[-3, -6, -3], [-3, 0, 3], [-3, 0, -3]], "nearest_image_Å": 16.4}, "run_times": ["a rough start in PBEsol or PBEsol+U, an HSE06 relaxation, and the couplings in HSE06 and then in the three other methods, and in PBEsol on a mesh, in VASP (216 atoms): 31,149 s on 32 vCPUs (Intel Xeon)."]}